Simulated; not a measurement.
{"conductor": "WC (WC type)", "boundary": "(11-23) twin boundary", "disorientation_deg": 87, "series": ["The resistance of grain boundaries in WC (WC type): twins by 180° on planes through [1-100]", "The resistance of grain boundaries in WC (WC type): twins by 180° about the boundary's normal", "The resistance of the (11-23) twin boundary in WC type conductors"], "method": "Landauer transmission at zero bias between two semi-infinite perfect crystals, from plane-wave PAW DFT in our DFT code, in r²SCAN, PBEsol, LAK (the meta-GGA of Lebeda, Aschebrock and Kümmel) and PBEsol+SOC (with spin–orbit coupling), all on one structure. The junction's potential comes from a slab of 172 atoms, with about 25 Å or more of each crystal, k-points that span 57 Å or more, Fermi–Dirac occupations at 300 K and no search for lower electronic states. Each crystal's potential comes from a bulk run of its own. The plane waves fade out smoothly around 390 eV in r²SCAN, 390 eV in PBEsol, 570 eV in LAK and 390 eV in PBEsol+SOC. The conductance per area, G, is averaged over the electrons' energies at 300 K, with the atoms at rest, and is summed over 1,323 inequivalent k-points in r²SCAN, which the program refined. With G₁ and G₂ the perfect crystals' ballistic conductances, the specific resistance is 1/G − (1/G₁ + 1/G₂)/2, a formula that takes the arriving electrons' directions to be randomised. 1 fΩ m² is 10⁻¹⁵ Ω m². In r²SCAN, PBEsol, LAK and PBEsol+SOC we left out the program's second self-consistent run, at 300 K and on refined k-points.", "structure_found_by": "The clean boundary is flat, ordered and at 0 K. 2,195 trials on interatomic potentials, ranked by the learned potential PET-MAD, proposed its forms, at the crystal's own composition. r²SCAN relaxed the best in a periodic bicrystal, whose boundaries are about 12 Å apart, and this is the lowest that ended soundly, or the simplest that ties with it. It was then set between two perfect crystals at r²SCAN's lattice, which were held at the offset of that bicrystal's grains, and r²SCAN relaxed the 18 Å between them again, in a slab with about 7 Å or more of each.", "tests": "On 15 ordered grain boundaries in 11 conductors, 25 Å of each crystal in the slab changed the resistance by at most 0.5%. Relaxing a region about 10 Å thicker around each of those boundaries changed its resistance by at most 2%. As a second code, SIESTA with TBtrans repeated 200 of our smaller ordered boundaries in PBEsol, on the same structures and by the same formula. Of those, 95 had a guest, and 183 were drawn at random. It gave no result on 2 more. Our DFT code's whole resistance differed from SIESTA's by a median 1.3%, and by at most 20%.", "lab_check": "We found no usable measurement of the resistance of a boundary or fault in such a compound. On elemental metals' clean boundaries this method missed its lab check, as in earlier studies, since real polycrystals resisted up to several times as much.", "results": {"r²SCAN": {"specific_resistance_fOhm_m2": 10.7, "conductance_per_fOhm_m2": 0.06902, "perfect_crystal's_ballistic_conductance_per_fOhm_m2": 0.261, "percent_of_channels_reflected": 73.5, "program's_estimate_of_the_k_sum's_error_in_the_conductance_percent": 0.8}, "PBEsol": {"specific_resistance_fOhm_m2": 8.93, "conductance_per_fOhm_m2": 0.08083, "perfect_crystal's_ballistic_conductance_per_fOhm_m2": 0.291, "percent_of_channels_reflected": 72.2, "program's_estimate_of_the_k_sum's_error_in_the_conductance_percent": 0.8}, "LAK": {"specific_resistance_fOhm_m2": 13.5, "conductance_per_fOhm_m2": 0.05456, "perfect_crystal's_ballistic_conductance_per_fOhm_m2": 0.207, "percent_of_channels_reflected": 73.6, "program's_estimate_of_the_k_sum's_error_in_the_conductance_percent": 0.8}, "PBEsol+SOC": {"specific_resistance_fOhm_m2": 9.06, "conductance_per_fOhm_m2": 0.07794, "perfect_crystal's_ballistic_conductance_per_fOhm_m2": 0.265, "percent_of_channels_reflected": 70.6, "program's_estimate_of_the_k_sum's_error_in_the_conductance_percent": 0.8}}, "range_across_methods_as_percent_of_their_mean": 43.3, "resistivity_that_one_such_boundary_across_a_line_every_10_nm_would_add_uOhm_cm": {"r²SCAN": 107, "PBEsol": 89.3, "LAK": 135, "PBEsol+SOC": 90.6}, "copper_calculated_likewise": {"boundary": "Σ5 (210)[001] symmetric tilt boundary", "specific_resistance_fOhm_m2": {"r²SCAN": 0.142, "PBEsol": 0.14, "LAK": 0.146}, "this_boundary's_over_that": {"r²SCAN": 75, "PBEsol": 64, "LAK": 92}}, "the_boundary": {"about": "In r²SCAN, for the clean boundary in the periodic bicrystal. A bond joins unlike atoms within 2.75 Å. An atom is disturbed if its neighbours lie, as a root mean square, over a tenth of the shortest bond from their places in either grain.", "lattice_constants_A": [2.913, 2.913, 2.836], "energy_J_m2": 4.073, "excess_volume_A3_per_A2": 0.26, "repeat's_area_A2": 26.3, "the_boundary's_plane_is": "no mirror or glide plane", "disturbed_atoms_per_nm2": 45.7, "net_bonds_missing_per_nm2": 15.2, "shortest_distances_A": {"bicrystal": {"C–C": 1.57, "C–W": 1.99, "W–W": 2.65}, "bulk": {"C–C": 2.84, "C–W": 2.2, "W–W": 2.84}}}, "its_electrons": {"method": "r²SCAN", "percent_reflected_at_0.15_eV_below_the_Fermi_level_at_it_and_0.15_eV_above": [76, 74, 71], "least_and_most_Bader_charge_e": {"between_the_crystals": {"W": [1.19, 1.57], "C": [-1.51, -1.14]}, "in_the_lower_crystal": {"C": -1.49, "W": 1.49}}}, "structure": {"repeat_in_the_plane_A": [[5.0449, 0.0, 0.0], [-2.5224, 5.2086, 0.0]], "lower_crystal": {"fills_the_heights_below_A": 3.006, "vectors_A": [[5.0449, 0.0, 0.0], [2.5224, 5.2086, 0.0], [2.5224, 1.2216, 0.7929]], "atoms_A": [["W", 4.542, 0.328, 3.997], ["C", 3.701, 0.777, 5.979]]}, "atoms_between_A": [["W", -0.502, 4.314, 3.205], ["C", 3.701, 2.32, 3.602], ["W", 4.542, 0.328, 3.997], ["C", 1.179, 3.543, 4.395], ["W", 2.019, 1.55, 4.788], ["C", -1.344, 4.763, 5.188], ["W", -0.503, 2.771, 5.582], ["C", 3.701, 0.775, 5.985], ["W", 2.019, 3.993, 6.375], ["C", 1.179, 1.997, 6.777], ["W", 2.02, 0.004, 7.163], ["C", -1.344, 3.215, 7.57], ["W", -0.508, 1.226, 7.96], ["C", 1.174, 4.441, 8.375], ["W", 2.016, 2.46, 8.745], ["C", 1.179, 0.437, 9.143], ["W", -0.506, 3.675, 9.559], ["C", 3.659, 1.651, 9.913], ["W", 2.048, 4.908, 10.358], ["C", 1.207, 2.981, 10.787], ["W", 1.937, 0.948, 11.063], ["C", -1.256, 4.128, 11.641], ["W", -0.543, 2.041, 11.814], ["C", 1.377, 2.762, 12.328], ["W", 0.423, 4.626, 12.981], ["C", 3.802, 1.395, 13.558], ["W", 2.986, 3.435, 13.697], ["C", 1.356, 0.128, 14.268], ["W", 0.514, 2.107, 14.554], ["C", 1.349, 4.105, 14.943], ["W", 3.011, 0.905, 15.369], ["C", -1.174, 2.897, 15.756], ["W", -2.015, 4.87, 16.149], ["C", 1.33, 1.674, 16.544], ["W", 0.507, 3.649, 16.937], ["C", 3.867, 0.449, 17.345], ["W", 3.027, 2.437, 17.737], ["C", -1.178, 4.43, 18.132], ["W", 0.501, 1.213, 18.529], ["C", 1.34, 3.209, 18.926], ["W", 3.024, -0.008, 19.321], ["C", 3.866, 1.989, 19.72], ["W", 3.024, 3.98, 20.115], ["C", 1.344, 0.765, 20.513], ["W", 0.502, 2.758, 20.908], ["C", 1.341, 4.754, 21.306]], "upper_crystal": {"fills_the_heights_above_A": 21.504, "vectors_A": [[-5.0449, 0.0, 0.0], [-2.5224, -5.2086, 0.0], [-2.5224, -1.2216, 0.7929]], "atoms_A": [["W", -2.02, 4.881, 16.152], ["C", -1.179, 4.431, 18.135]]}}, "run_times": ["r²SCAN relaxation between two leads, in our DFT code (82 atoms): 290 s on 32 vCPUs (Intel Xeon).", "r²SCAN transmission in our DFT code (172 atoms): 173 s on one H100.", "PBEsol transmission in our DFT code (172 atoms): 142 s on one H100.", "LAK transmission in our DFT code (172 atoms): 193 s on one H100.", "PBEsol+SOC transmission in our DFT code (172 atoms): 758 s on one H100."]}